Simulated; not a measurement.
{"formula": "TiTa6Mo5", "space_group": "Cmmm", "property": "electric field gradients and quadrupole couplings", "method": {"name": "r²SCAN", "program": "dft", "known_error": "In our tests on 74 crystals, none a known magnet or with a U, 83 quadrupole couplings lay typically 10% from the measured ones, but small ones can be far off, and in four salts with nearly degenerate d orbitals Fe's Mössbauer splittings were mostly 1.6 to 3 times too large."}, "notes": ["The gradients are for atoms at rest. Vzz is the tensor's principal value of largest size. A coupling is the size of eQVzz/h, for the isotope's tabulated quadrupole moment Q (Stone, IAEA, INDC(NDS)-0833, 2021). A site's number counts its element's sites in the structure's order.", "Spin–orbit coupling is left out, which can move the gradients at and beside Ta. In our tests it moved some heavy elements' by next to nothing, and Bi's in Bi₂Se₃ by over half.", "The gradients are those of the magnetic state, whose order, uneven filling of the orbitals or slight distortion can give a site a gradient or an asymmetry that the structure's symmetry forbids. Where it makes a site's atoms differ, the largest is given. An NQR line leaves out the hyperfine field of that order, which would split it."], "caution": "Some of these results are doubtful; see the notes after them.", "structure": {"cell": {"a": 4.557, "b": 13.696, "c": 6.445}, "sites": [["Ti", "2a", 0, 0, 0], ["Ta", "4l", 0, 0.5, 0.2555], ["Ta", "8n", 0, 0.1689, 0.2524], ["Mo", "2d", 0, 0, 0.5], ["Mo", "4i", 0, 0.3366, 0], ["Mo", "4j", 0, 0.3333, 0.5]], "relaxed_in": "r²SCAN", "starting_structure": "a calculated one from the Alexandria database"}, "values": {"sites": {"Ti": {"Vzz_1e21_V_per_m2": 0.32, "asymmetry": 0.34, "Vzz_axis": "along c", "isotope": "49Ti", "quadrupole_coupling_size_MHz": 1.9, "highest_NQR_line_MHz": 0.402}, "Ta1": {"Vzz_1e21_V_per_m2": 7.8, "asymmetry": 0.56, "isotope": "181Ta", "quadrupole_coupling_size_MHz": 598, "highest_NQR_line_MHz": 124}, "Ta2": {"Vzz_1e21_V_per_m2": 4.77, "asymmetry": 0.56, "isotope": "181Ta", "quadrupole_coupling_size_MHz": 366, "highest_NQR_line_MHz": 75.8}, "Mo1": {"Vzz_1e21_V_per_m2": 0.84, "asymmetry": 0.06, "isotope": "95Mo", "quadrupole_coupling_size_MHz": 0.447, "highest_NQR_line_MHz": 0.134}, "Mo2": {"Vzz_1e21_V_per_m2": 0.56, "asymmetry": 0.1, "isotope": "95Mo", "quadrupole_coupling_size_MHz": 0.3, "highest_NQR_line_MHz": 0.09}, "Mo3": {"Vzz_1e21_V_per_m2": -1.01, "asymmetry": 0.76, "isotope": "95Mo", "quadrupole_coupling_size_MHz": 0.539, "highest_NQR_line_MHz": 0.148}}}, "ground_state": {"method": "r²SCAN", "program": "dft", "energy_above_hull_meV_per_atom": 19, "magnetic_order": "ferromagnetic", "kind_of_order_is_decided_in_this_method": false}, "notes_on_the_results": {"notes": ["At Ti, a coarser mesh of k-points changes the gradient by 9%.", "At Ta1, Ta2, Mo1, Mo2 and Mo3, a coarser mesh of k-points may change the gradient by up to a quarter, or by 0.04 × 10²¹ V/m² where it is small.", "The remaining notes are on the crystal's structure and ground state.", "The magnetic order is undecided, since the lowest states are too close to rank with confidence. DFT often gives a metal weak moments that the real one lacks, so this one's may not be real."]}, "run_times": {"this_property": ["r²SCAN single point with electric field gradients, 2 runs (12 atoms, spin-polarised): 38 s (432 k-points) and 67 s (960 k-points) on 16 vCPUs (AMD EPYC)."]}}